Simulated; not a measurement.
{"formula": "Ca5Cu6O12", "space_group": "P2/c", "property": "phonon spectrum", "method": {"name": "harmonic phonons by finite displacements in r²SCAN", "program": "Our DFT code for the forces and phonopy 4.13 for the interpolation, with our own scripts for the force constants and sums", "known_error": "In our tests of r²SCAN, 11 of 136 crystals with a measured structure had an imaginary mode, and in 7 crystals whose lowest mode was at 20i to 73i cm⁻¹, VASP's lay within 9 cm⁻¹ of it."}, "notes": ["The force constants are from frozen waves at 8 distinct wavevectors, on a superlattice that is at least 10 Å across.", "The zone's boundary is listed only where a wave doubles the cell.", "The dispersion's lines are in the reciprocal axes of the conventional cell, and run from Γ up to the wave that doubles the primitive cell. A point with * is interpolated, which is least sure for the lowest branches, and can make a real mode imaginary. Without the LO–TO splitting, its longitudinal modes may be too low at ζ = 0, and any interpolated point is less sure. Only the lowest and the highest modes are listed, and … stands for the rest.", "A negative frequency is an imaginary one.", "Wavevectors q are in the reciprocal axes of the conventional cell.", "The remaining notes are on the crystal's structure and ground state.", "r²SCAN can choose the wrong magnetic order, or give one to a crystal that really has none."], "caution": "Some of these results are doubtful; see the notes after them.", "values": {"has_imaginary_modes": true, "most_imaginary_frequency_cm-1": -335, "most_imaginary_at": "q = (0, 1/2, 0)", "highest_frequency_cm-1": 667, "optical_frequencies_at_gamma_cm-1": [-334, -85, 43, 59, 60, 61, 78, 84, 99, 112, 113, 114, 120, 125, 127, 133, 136, 138, 145, 148, 148, 150, 156, 159, 159, 165, 167, 176, 177, 177, 179, 182, 184, 184, 189, 191, 193, 194, 195, 197, 198, 200, 214, 217, 224, 226, 231, 243, 243, 249, 253, 254, 257, 260, 263, 265, 270, 270, 270, 274, 275, 281, 283, 289, 290, 290, 293, 302, 303, 305, 305, 309, 314, 314, 314, 317, 321, 321, 322, 326, 334, 338, 343, 343, 344, 347, 351, 362, 363, 366, 368, 404, 404, 404, 409, 414, 417, 432, 447, 451, 455, 458, 463, 465, 470, 478, 481, 483, 485, 488, 489, 501, 509, 512, 517, 520, 529, 539, 542, 543, 547, 547, 553, 577, 579, 582, 594, 599, 608, 619, 622, 625, 626, 658, 667], "frequencies_at_zone_boundary_cm-1": {"q = (0, 1/2, 0)": [-335, -102, 55, 56, 71, 72, 87, 88, 92, 92, 100, 102, 105, 108, 109, 114, 116, 117, 118, 125, 126, 129, 138, 140, 144, 145, 147, 151, 162, 165, 168, 169, 169, 172, 176, 184, 185, 186, 197, 205, 205, 206, 215, 218, 219, 225, 228, 229, 233, 234, 235, 244, 245, 249, 254, 258, 260, 260, 262, 264, 267, 267, 268, 270, 278, 279, 282, 288, 289, 292, 296, 299, 299, 305, 305, 306, 310, 313, 314, 315, 318, 320, 330, 334, 338, 339, 343, 348, 349, 351, 373, 377, 379, 391, 399, 403, 408, 414, 416, 423, 428, 447, 452, 455, 458, 465, 467, 470, 475, 483, 487, 487, 489, 495, 501, 513, 518, 518, 521, 529, 534, 542, 545, 547, 550, 554, 571, 580, 581, 598, 605, 606, 611, 614, 619, 620, 657, 658], "q = (1/2, 1/2, 0)": [-252, -80, 73, 73, 77, 86, 91, 94, 95, 95, 107, 108, 109, 114, 119, 122, 136, 142, 143, 145, 146, 151, 152, 152, 154, 154, 160, 163, 165, 166, 167, 172, 174, 176, 178, 179, 179, 181, 191, 194, 201, 203, 205, 206, 209, 213, 215, 216, 222, 222, 234, 236, 238, 238, 247, 252, 254, 256, 261, 265, 266, 268, 268, 270, 284, 286, 288, 289, 296, 297, 299, 302, 309, 313, 315, 319, 319, 320, 323, 323, 324, 329, 332, 338, 340, 341, 350, 350, 351, 357, 363, 365, 371, 375, 376, 378, 410, 422, 423, 424, 440, 450, 454, 455, 457, 460, 462, 466, 469, 470, 480, 487, 488, 488, 494, 504, 507, 514, 517, 524, 534, 540, 545, 556, 564, 565, 568, 582, 585, 588, 590, 594, 597, 599, 616, 620, 654, 655], "q = (1/2, 0, 0)": [-252, -72, 32, 70, 71, 77, 79, 83, 86, 92, 95, 98, 105, 111, 120, 123, 127, 129, 129, 134, 136, 140, 142, 143, 145, 151, 152, 152, 159, 163, 165, 165, 169, 173, 174, 178, 180, 181, 188, 194, 200, 204, 205, 209, 215, 222, 223, 224, 227, 231, 237, 242, 243, 249, 254, 258, 258, 260, 263, 269, 269, 275, 280, 282, 284, 286, 288, 288, 296, 297, 297, 299, 306, 311, 312, 315, 317, 323, 323, 326, 328, 331, 331, 336, 339, 342, 348, 349, 351, 354, 356, 362, 366, 370, 385, 390, 407, 413, 422, 427, 442, 450, 450, 456, 458, 458, 463, 463, 465, 470, 480, 483, 492, 492, 494, 498, 509, 512, 517, 520, 537, 539, 546, 558, 560, 565, 567, 581, 584, 586, 592, 595, 597, 601, 614, 627, 657, 661], "q = (0, 1/2, 1/2)": [-228, -228, 71, 71, 75, 75, 92, 92, 94, 94, 100, 100, 103, 103, 114, 114, 120, 120, 123, 123, 124, 124, 132, 132, 136, 136, 140, 140, 148, 148, 165, 165, 172, 172, 181, 181, 199, 199, 206, 206, 213, 213, 222, 222, 226, 226, 231, 231, 234, 234, 235, 235, 239, 239, 248, 248, 253, 253, 264, 264, 265, 265, 267, 267, 281, 281, 284, 284, 292, 292, 300, 300, 303, 303, 306, 306, 312, 312, 313, 313, 321, 321, 333, 333, 342, 342, 344, 344, 351, 351, 363, 363, 392, 392, 402, 402, 409, 409, 413, 413, 435, 435, 454, 454, 465, 465, 470, 470, 478, 478, 481, 481, 495, 495, 505, 505, 523, 523, 530, 530, 537, 537, 545, 545, 548, 548, 575, 575, 594, 594, 605, 605, 611, 611, 620, 620, 658, 658], "q = (0, 0, 1/2)": [-205, -205, 23, 23, 33, 33, 83, 83, 84, 84, 96, 96, 108, 108, 112, 112, 116, 116, 126, 126, 127, 127, 141, 141, 149, 149, 163, 163, 166, 166, 172, 172, 176, 176, 185, 185, 193, 193, 194, 194, 196, 196, 201, 201, 218, 218, 225, 225, 230, 230, 232, 232, 237, 237, 257, 257, 258, 258, 263, 263, 268, 268, 277, 277, 282, 282, 288, 288, 298, 298, 302, 302, 308, 308, 309, 309, 315, 315, 315, 315, 321, 321, 325, 325, 342, 342, 344, 344, 353, 353, 360, 360, 365, 365, 397, 397, 408, 408, 421, 421, 436, 436, 451, 451, 465, 465, 469, 469, 478, 478, 481, 481, 490, 490, 502, 502, 514, 514, 534, 534, 536, 536, 545, 545, 547, 547, 575, 575, 589, 589, 605, 605, 622, 622, 624, 624, 663, 663], "q = (1/2, 1/2, 1/2)": [-177, -177, 81, 81, 90, 90, 95, 95, 98, 98, 108, 108, 113, 113, 118, 118, 127, 127, 135, 135, 145, 145, 147, 147, 150, 150, 159, 159, 160, 160, 170, 170, 176, 176, 178, 178, 196, 196, 197, 197, 202, 202, 208, 208, 218, 218, 222, 222, 224, 224, 235, 235, 238, 238, 245, 245, 249, 249, 253, 253, 260, 260, 267, 267, 286, 286, 291, 291, 304, 304, 307, 307, 311, 311, 314, 314, 316, 316, 324, 324, 327, 327, 337, 337, 341, 341, 348, 348, 356, 356, 362, 362, 374, 374, 377, 377, 414, 414, 419, 419, 449, 449, 456, 456, 459, 459, 460, 460, 473, 473, 481, 481, 488, 488, 502, 502, 512, 512, 514, 514, 534, 534, 554, 554, 563, 563, 578, 578, 587, 587, 592, 592, 597, 597, 618, 618, 654, 654], "q = (1/2, 0, 1/2)": [-174, -174, 63, 63, 77, 77, 80, 80, 96, 96, 101, 101, 113, 113, 115, 115, 121, 121, 130, 130, 132, 132, 139, 139, 147, 147, 150, 150, 156, 156, 161, 161, 162, 162, 175, 175, 188, 188, 201, 201, 212, 212, 217, 217, 220, 220, 222, 222, 233, 233, 235, 235, 238, 238, 254, 254, 257, 257, 261, 261, 265, 265, 278, 278, 289, 289, 290, 290, 297, 297, 306, 306, 310, 310, 312, 312, 319, 319, 323, 323, 326, 326, 336, 336, 343, 343, 348, 348, 351, 351, 360, 360, 368, 368, 388, 388, 410, 410, 419, 419, 448, 448, 452, 452, 458, 458, 462, 462, 472, 472, 483, 483, 488, 488, 499, 499, 512, 512, 514, 514, 533, 533, 554, 554, 563, 563, 575, 575, 587, 587, 592, 592, 598, 598, 622, 622, 659, 659]}, "dispersion_cm-1": {"(ζ, 0, 0)": {"ζ = 0": [-334, -85, 0, 0, 0, 43, 59, 60, 61, 78, 84, 99, 112, 113, 114, 120, 125, "…", 622, 625, 626, 658, 666], "ζ = 1/4*": [-294, -53, 33, 41, 58, 62, 80, 80, 82, 95, 95, 103, 111, 111, 114, "…", 611, 633, 637, 656, 657], "ζ = 1/2": [-252, -72, 32, 70, 71, 77, 79, 83, 86, 92, 95, 98, 105, 111, 120, "…", 601, 614, 627, 657, 661]}, "(0, ζ, 0)": {"ζ = 0": [-334, -85, 0, 0, 0, 43, 59, 60, 61, 78, 84, 99, 112, 113, 114, 120, 125, "…", 622, 625, 626, 658, 666], "ζ = 1/4*": [-334, -91, 29, 36, 66, 68, 69, 76, 77, 84, 86, 99, 101, 110, 111, "…", 618, 621, 624, 657, 663], "ζ = 1/2": [-335, -102, 55, 56, 71, 72, 87, 88, 92, 92, 100, 102, 105, 108, 109, "…", 614, 619, 620, 657, 659]}, "(0, 0, ζ)": {"ζ = 0": [-334, -85, 0, 0, 0, 43, 59, 60, 61, 78, 84, 99, 112, 113, 114, 120, 125, "…", 622, 625, 626, 658, 666], "ζ = 1/4*": [-298, -117, 12, 16, 36, 42, 50, 67, 73, 89, 93, 99, 102, 112, 116, "…", 622, 624, 626, 660, 666], "ζ = 1/2": [-205, -205, 23, 23, 33, 33, 83, 83, 84, 84, 96, 96, 108, 108, 112, 112, 116, 116, 126, 126, 127, 127, 141, 141, 149, 149, 163, 163, 166, 166, "…", 589, 589, 605, 605, 622, 622, 624, 624, 663, 663]}}, "density_of_states": {"bin_width_cm-1": 40, "percent_of_modes": [0, 2, 8, 9, 8, 9, 9, 11, 9, 3, 4, 7, 7, 5, 5, 3, 1], "percent_imaginary": 1.4}, "mean_frequency_cm-1": null, "zero_point_energy_meV_per_atom": null, "vibrational_entropy_J_per_K_mol_atoms": null, "isochoric_heat_capacity_J_per_K_mol_atoms": null}, "structure": {"cell": {"a": 5.434, "b": 6.354, "c": 16.799, "beta": 104.76}, "sites": [["Ca", "2e", 0, 0.26, 0.25], ["Ca", "4g", 0.005, 0.2505, 0.452], ["Ca", "4g", 0.0126, 0.2443, 0.8545], ["Cu", "2b", 0.5, 0.5, 0], ["Cu", "2f", 0.5, 0.018, 0.25], ["Cu", "4g", 0.4929, 0.0126, 0.082], ["Cu", "4g", 0.494, 0.4828, 0.6655], ["O", "4g", 0.2485, 0.4407, 0.5649], ["O", "4g", 0.2513, 0.0613, 0.9771], ["O", "4g", 0.2524, 0.0496, 0.1527], ["O", "4g", 0.2637, 0.4568, 0.3929], ["O", "4g", 0.264, 0.4693, 0.7323], ["O", "4g", 0.2704, 0.0038, 0.8117]], "relaxed_in": "r²SCAN", "starting_structure": "a calculated one from the Materials Project"}, "ground_state": {"method": "r²SCAN", "program": "our DFT code", "energy_above_hull_meV_per_atom": 14, "magnetic_order": "antiferromagnetic"}, "notes_on_the_results": {"notes": ["With so small a gap the electrons are smeared by 0.15 eV, as a metal's are, which can put some of them across it.", "The band gap in r²SCAN is too small for Born charges, so the LO–TO splitting is left out near Γ, and the top of each band of modes may be too low. So may the highest frequency, and any gap between the bands may be too wide or not be real.", "There are imaginary modes at 8 of the 8 wavevectors that were calculated. The lowest calculated mode is 335i cm⁻¹ at q = (0, 1/2, 0). It has 92% of its kinetic energy on O. O moves furthest. So the crystal, as calculated, would distort at 0 K.", "The sums over the modes don't count as values, since they need every mode to be real. With every imaginary mode, which is 1.4% of all, taken as a real one of the same size, the sums over the zone give a mean frequency of 315 cm⁻¹, a zero-point energy of 58.7 meV per atom, and at 298 K an entropy of 21.0 and a heat capacity of 20.2 J/(K·mol of atoms). The lowest gap in the spectrum runs from 643 to 652 cm⁻¹.", "In a magnet with a gap, an imaginary mode of over half the spectrum's highest frequency may mean that the electrons' calculated state is itself unstable, or nearly so, to another order of charges or orbitals. Its size may then be far off, and it needn't show that the real crystal distorts.", "The forces are those of its calculated antiferromagnetic order at 0 K.", "The remaining notes are on the crystal's structure and ground state.", "Without a U, the gap in r²SCAN of a compound with moments on an open d shell can be several times too narrow."]}, "run_times": {"this_property": ["Our DFT code, r²SCAN single point, 146 runs (spin-polarised): from 3.8 min (92 atoms, 48 k-points) to 22 min (184 atoms, 24 k-points) on 16 vCPUs, summing to 19 h.", "Our DFT code, r²SCAN single point, 178 runs (184 atoms, 24 k-points, spin-polarised): 6.7 to 13 min each on 32 vCPUs, summing to 29 h.", "phonopy, phonon spectrum and thermal properties from given force constants (46 atoms): 4 s on 4 vCPUs (AMD EPYC).", "phonopy, phonon density of states from given force constants (46 atoms): 2 s on 4 vCPUs (AMD EPYC).", "phonopy, phonon dispersion from given force constants (46 atoms): 2 s on 4 vCPUs (AMD EPYC).", "Together these used 1249 vCPU-hours."]}}